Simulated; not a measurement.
{"formula": "C14H34CuN4O18S2", "space_group": "P-1", "property": "magnetic ordering temperature, exchange couplings and magnons", "method": {"name": "r²SCAN+rVV10 fit to collinear orders' energies, with a classical Monte Carlo", "program": "The DFT code and UppASD 6.0.2", "known_error": "Our tests had too few crystals with such spins to give its error."}, "notes": ["These values belong to the calculated collinear order, which may well not be the real one, and another order would have others.", "The couplings are from the energies of collinear orders, with the relaxed crystal held. 12 runs were made, in cells of up to 146 atoms. The k-meshes have 8 to 12 points.", "This fit gave KCuF₃ five times its measured temperature, so with spins on Cu its temperatures may be far too high.", "The remaining notes are on the crystal's structure and ground state.", "r²SCAN binds monovalent Cu in oxides too weakly against divalent Cu and the metal, by about 0.1 eV for each Cu atom in our test against measurement. So it makes Cu₂O unstable against CuO and Cu, though the real one is stable.", "Without a U, the gap in r²SCAN+rVV10 of a compound with moments on an open d shell can be several times too narrow.", "r²SCAN+rVV10 can choose the wrong magnetic order, or give one to a crystal that really has none."], "caution": "The crystal's structure or ground state is in some doubt; see the notes after the results.", "structure": {"cell": {"a": 6.647, "b": 8.076, "c": 12.057, "alpha": 84.6, "beta": 80.49, "gamma": 86.82}, "sites": [["N", "2i", 0.2599, 0.8743, 0.6757], ["N", "2i", 0.3211, 0.8048, 0.5028], ["H", "2i", -0.0129, 0.5551, 0.8341], ["H", "2i", 0.0316, 0.6952, 0.9773], ["H", "2i", 0.0692, 0.7098, 0.1034], ["H", "2i", 0.0954, 0.42, 0.5594], ["H", "2i", 0.1365, 0.2124, 0.7196], ["H", "2i", 0.1586, 0.3428, 0.3636], ["H", "2i", 0.2142, 0.5364, 0.8534], ["H", "2i", 0.2225, 0.9499, 0.1537], ["H", "2i", 0.2149, 0.1392, 0.1101], ["H", "2i", 0.252, 0.8697, 0.7619], ["H", "2i", 0.2641, 0.0514, 0.3203], ["H", "2i", 0.3636, 0.6255, 0.64], ["H", "2i", 0.3583, 0.729, 0.4364], ["H", "2i", 0.3988, 0.0481, 0.8601], ["H", "2i", 0.4131, 0.8669, 0.9162], ["H", "2i", 0.4024, 0.329, 0.9846], ["H", "2i", 0.4313, 0.3778, 0.1017], ["Cu", "1a", 0, 0, 0], ["C", "2i", 0.1423, 0.2927, 0.5431], ["C", "2i", 0.1647, 0.178, 0.6336], ["C", "2i", 0.1773, 0.2481, 0.4315], ["C", "2i", 0.2252, 0.0168, 0.6079], ["C", "2i", 0.2376, 0.087, 0.406], ["C", "2i", 0.2624, 0.972, 0.4965], ["C", "2i", 0.3183, 0.7506, 0.6106], ["O", "2i", -0.0092, 0.7597, 0.0451], ["O", "2i", 0.0949, 0.6134, 0.8579], ["O", "2i", 0.1286, 0.0416, 0.1312], ["O", "2i", 0.1729, 0.596, 0.2092], ["O", "2i", 0.3168, 0.9513, 0.8882], ["O", "2i", 0.4023, 0.8202, 0.1998], ["O", "2i", 0.3953, 0.2838, 0.0635], ["O", "2i", 0.4122, 0.5879, 0.3424], ["O", "2i", 0.4656, 0.4519, 0.8537], ["S", "2i", 0.3793, 0.6381, 0.2262]], "relaxed_in": "r²SCAN+rVV10", "starting_structure": "a measured one from the Crystallography Open Database"}, "values": {"curie_temperature_K": null}, "ground_state": {"method": "r²SCAN+rVV10", "program": "dft", "energy_above_hull_meV_per_atom": 115, "magnetic_order": "ferromagnetic", "kind_of_order_is_decided_in_this_method": false}, "notes_on_the_results": {"notes": ["They are fitted to E = −Σ J e·e over pairs of unit vectors, so a positive J favours parallel spins. There are 3 couplings, out to 12.1 Å, which take in those of longer bonds. Of the couplings, 1 is too small to tell from none, and taken as none. The fit misses the energies by 0.00 meV per spin, where those energies span 0.02 meV per spin. The spins are Cu 1.0 μB, by the orders' net moments.", "No coupling reaches 0.01 meV, so its spins are as good as free, and there are no values.", "The remaining notes are on the crystal's structure and ground state.", "Its volume ends 6% smaller than in the measured structure from which it began. The calculation leaves out thermal and zero-point expansion.", "The magnetic order is undecided, since the lowest states are too close to rank with confidence."]}, "run_times": {"this_property": ["r²SCAN+rVV10 single point, 12 runs (146 atoms, spin-polarised): from 31 s to 57 s (both of those: 8 k-points) on 16 vCPUs (Intel Xeon), summing to 8.6 min."]}}